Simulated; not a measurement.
{"formula": "La2O2(SO4)", "space_group": "C2/c", "property": "sound speeds, the Debye temperature, and rough estimates of the thermal conductivity", "method": {"name": "Christoffel's equation for sound, starting from the crystal as relaxed in RPBE", "program": "dft", "run_in": "RPBE", "by_quantity": ["Debye temperature, longitudinal speed of sound, transverse speed of sound: RPBE, from the elastic constants"], "in_general": "The elastic constants, from strained cells in the ground state's own method, give the speeds and the Debye temperature. Cahill's model gives the conductivity of a glass, and Slack's formula a rough one for the crystal, with no scattering calculated and the anharmonicity guessed from Poisson's ratio. In our test on 51 measured crystals, with r²SCAN's elastic constants, Slack's was typically off by a factor of 2.6, either way. The ground state's own program gives the stresses. Our own scripts fit the elastic constants to them, and apply the published formulas."}, "values": {"longitudinal_sound_speed_of_a_polycrystal_in_km/s": 4.99, "shear_sound_speed_of_a_polycrystal_in_km/s": 2.45, "Debye_mean_of_the_sound_speeds_in_km/s": 2.73, "highest_sound_speed_in_any_direction_in_km/s": 5.31, "lowest_sound_speed_in_any_direction_in_km/s": 1.92, "acoustic_impedance_of_a_polycrystal_in_MRayl": 25.7, "Debye_temperature_from_the_elastic_constants_in_K": 333, "least_lattice_thermal_conductivity_at_300_K_by_Cahill's_model_in_W/(m_K)": 0.83, "lattice_thermal_conductivity_at_300_K_by_Slack's_formula_in_W/(m_K)": 1.4}, "structure": {"cell": {"a": 14.644, "b": 4.376, "c": 8.571, "beta": 107.2}, "sites": [["La", "8f", 0.169, 0.0032, 0.0843], ["S", "4e", 0, 0.4356, 0.25], ["O", "8f", 0.0006, 0.234, 0.3932], ["O", "8f", 0.0887, 0.3742, 0.7937], ["O", "8f", 0.2482, 0.4868, 0.6242]], "relaxed_in": "RPBE", "starting_structure": "a calculated one from the Materials Project"}, "notes_on_the_results": {"notes": ["Sound, from the elastic constants by the DFT code's RPBE: in a polycrystal 4.99 km/s lengthwise and 2.45 in shear, from a bulk modulus of 87.1 GPa, a shear modulus of 30.8 GPa and a density of 5.14 g/cm³. Its acoustic impedance is 25.7 MRayl.", "The three waves' speeds in km/s are 5.00, 2.36 and 2.00 along a; 5.02, 3.13 and 1.92 along b; 5.08, 3.12 and 2.37 along c. Over all directions they range from 1.92 to 5.31.", "Debye temperature: 333 K, from a mean speed of 2.73 km/s, which is over the single crystal's directions and weights the slowest waves most.", "Cahill's model gives 0.83 W/(m K) at 300 K for the conductivity that its lattice would have as a glass, which is roughly the least that it could have.", "Slack's formula gives 1.4 W/(m K) at 300 K, for 18 atoms in the primitive cell and a Grüneisen parameter of 2.06, which is only guessed from Poisson's ratio, 0.34. No scattering of phonons was calculated."]}, "run_times": {"this_calculation": ["RPBE relaxation in a fixed cell for the elastic constants, 9 runs (18 atoms, 80 k-points): from 8 s (5 steps) to 59 s (6 steps) on 16 vCPUs (AMD EPYC), summing to 2.8 min."]}}